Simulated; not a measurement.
{"formula": "Ag2Zn5Ga", "space_group": "I4mm", "property": "orbital make-up of the electronic states", "method": {"name": "r²SCAN, with Löwdin's projections of the states", "program": "our DFT code", "known_error": "In our tests on 61 crystals, our DFT code and VASP agreed within 0.05 eV on a centre and 1 point on a share nine times in ten, but another choice of orbitals often changes a share by 10 to 60% of itself, and typically moves a centre by 0.1 eV, or by 0.3 for an early metal's d and 0.7 for a metal's p."}, "notes": ["Our DFT code projects the states on free atoms' orbitals, made orthogonal by Löwdin's method, and our own script averages over energy, so counts and shares are approximate.", "A shell's centre is the mean energy of the middle 80% of its filled states, over all its element's atoms, and its marks are the means around their 10% and 90% points. Its count includes its share of the bonds, so a formally empty shell has one too.", "In our tests against measurement (in arXiv:1505.05245 and arXiv:2007.11150), r²SCAN put the d states of Zn and Cd 1.6 to 3.2 eV too high.", "Energies are from the Fermi level, and states are counted down to −12 eV, or −17 for Zn 3d, Ga 4s and Ga 4p. A shell may have gaps between its marks, so its centre is a mean and needn't be a level. Weight in a distant band can pull a mark far out, and the centre too.", "Densities of states are of both spins, and are converged to about 5%, except beside narrow peaks and in dips. Those at the Fermi level are averaged over about 0.1 eV, so beside a steep edge they take in its tail."], "caution": "Some of these results are doubtful; see the notes after them.", "structure": {"cell": {"a": 6.176, "c": 6.418}, "sites": [["Ag", "4b", 0, 0.5, 0], ["Zn", "2a", 0, 0, 0.0473], ["Zn", "8c", 0.2197, 0.2197, 0.7507], ["Ga", "2a", 0, 0, 0.451]], "relaxed_in": "r²SCAN", "starting_structure": "a calculated one from the Alexandria database"}, "values": {"filled_shells": {"Ag 4d": {"electrons_per_atom": 9.8, "centre_eV": -5.74, "lower_mark_eV": -7.1, "upper_mark_eV": -4.7}, "Zn 3d": {"electrons_per_atom": 10.0, "centre_eV": -8.15, "lower_mark_eV": -8.6, "upper_mark_eV": -7.5}, "Ga 4s": {"electrons_per_atom": 1.6, "centre_eV": -6.84, "lower_mark_eV": -10.2, "upper_mark_eV": -1.8}, "Ga 4p": {"electrons_per_atom": 3.4, "centre_eV": -4.13, "lower_mark_eV": -8.3, "upper_mark_eV": -0.9}}, "states_at_the_fermi_level_per_eV_per_atom": 0.22, "mean_states_per_eV_per_atom_in_ranges_from_the_fermi_level": {"−1.5 to 0 eV": 0.23, "−0.3 to 0 eV": 0.21, "0 to 0.3 eV": 0.25, "0 to 1.5 eV": 0.3}, "shares_at_the_fermi_level_percent": {"Ga 4p": 16, "Ga 4s": 5, "Ag 4d": 5, "Zn 3d": 2, "the rest": 73}, "states_at_the_fermi_level_per_eV_per_atom_of_its_element": {"Ag 4d": 0.043, "Zn 3d": 0.006, "Ga 4s": 0.089, "Ga 4p": 0.27}}, "ground_state": {"method": "r²SCAN", "program": "our DFT code", "energy_above_hull_meV_per_atom": 86, "magnetic_order": "none"}, "notes_on_the_results": {"notes": ["Within 1.5 eV of the Fermi level the density of states, per eV and atom and averaged over about 0.1 eV, is highest (0.35) at +1.05 eV. Within 1.5 eV of the Fermi level it is lowest (0.21) at −0.20 eV.", "The rest of the states lies in shells that aren't named, such as most elements' outer s, or in no orbital, as between the atoms. At the Fermi level it is so large that the named shells are a poor description. Most metals' empty p shells aren't projected on, so their neighbours' counts and shares take in part of that weight."]}, "run_times": {"this_property": ["Our DFT code, r²SCAN single point with density of states (8 atoms, 8×8×8 k-mesh, 15×15×15 k-mesh for the density of states): 50 s on 16 vCPUs (Intel Xeon)."]}}